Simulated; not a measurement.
{"material": "amorphous SiO₂/largely crystalline HfO₂ with an oxide layer of 75% U and 25% Be", "family": "dipole layers between amorphous silica and largely crystalline hafnia", "design": {"dopant": "Be", "codopant": "U", "share": 75}, "added_cations_1e14_per_cm2": {"Be": 1.81, "U": 5.44}, "method": "Learned potentials made this structure. NEP89 quenched the two films, and PET-MAD relaxed them, and then, with every mass set to 25 u, melted the middle of the stack at 5000 K, held it at 3200 K for 4.5 ps, cooled it to 1400 K in 9 ps and then to 100 K, and relaxed it. r²SCAN at 500 eV (PAW, Γ point, dipole correction) then relaxed it for up to 12 steps, towards 0.12 eV/Å. Atoms tagged 0 stayed where the potentials put them, and those tagged 2 moved as one body. The undoped stacks' and crystalline oxides' values were calculated beforehand in the DFT code, with the same PAW files. A threshold shift is the vacuum step of a blank, which is the same stack with a layer of HfO₂, less this stack's.", "check_against_measurements": "This method missed its check: for six elements, differences between mean shifts were 0.32 V off, where 0.25 was allowed and predicting no change gives 0.44. That supports a large change's direction, and not its size. The other quantities are unchecked. No measured shift was compared for Be. No measured shift was compared for U.", "limits": "There is no silicon channel, gate metal or fixed charge, and the layer was put at the interface by hand. The potentials have no explicit long-range electrostatics. PET-MAD's energies favour large dipoles more than r²SCAN's do, so it probably exaggerates differences between layers. The slab's free faces can set its gap. The melt's height is fixed by an assumed volume for each oxide, which the added thickness mostly repeats.", "note": "This is one small glass. Its step scatters from glass to glass by 0.6 to 1.2 V, depending on the layer, so only the mean of many is a prediction. A state's shares are as the DFT code divides it among the atoms, and another division would give other shares.", "zero_of_the_shifts": "The blank only adds HfO₂ to HfO₂, which should shift nothing, yet its vacuum step lies 0.26 ± 0.05 V from that of the stack with no layer, for an unknown cause. So the zero of these shifts is unsure by about that much, and those from the blank were mostly more negative than the measured ones. This layer's mean shift is negative from the blank and positive from the stack with no layer, so the calculation doesn't show which way it moves a threshold.", "threshold_shift_of_all_cells_V": {"mean": -0.044, "standard_error": 0.062, "cells": 123, "mean_from_the_stack_with_no_layer": 0.228}, "r2SCAN": {"vacuum_step_hafnia_less_silica_eV": -1.717, "slab_gap_eV": 1.543, "highest_filled_state_shares": {"Si": 0.02, "O": 0.88, "Hf": 0.01, "U": 0.09, "Be": 0.0}, "lowest_empty_state_shares": {"Si": 0.0, "O": 0.11, "Hf": 0.01, "U": 0.88, "Be": 0.0}, "threshold_shift_V": 0.469, "largest_force_left_eV_per_angstrom": 0.259, "dopants": {"Be": {"effective_coordination_number": 3.35, "oxygen_bond_angstrom": 1.601, "share_of_its_oxygens_on_Si": 0.33, "share_of_its_oxygens_on_Hf": 0.5}, "U": {"effective_coordination_number": 4.1, "oxygen_bond_angstrom": 1.989, "share_of_its_oxygens_on_Si": 0.31, "share_of_its_oxygens_on_Hf": 0.31}}, "Si_O_Si_bridges": 35, "oxygens_on_one_Si": 26, "O_O_bonds": 0}, "structure_from_the_learned_potentials": {"cell_angstrom": [10.5, 10.5, 30.0], "elements": "Si O O O O O O Si O Si O O Si O Si Si O O O O O O O Si O Si Si Si O Si O O Si O Si O O O Si Si O O O O O O Si Si O O O O O O Si Si O O O O O Si Si O O O O Si O Si O Si Hf O O Hf O O Hf Hf Hf O O Hf O O Hf O O O O O O Hf Hf O O Hf O O O O O O O O Hf O O Hf O O Hf Hf O O Hf O O O O O O Hf O Hf O O O Hf O O O Hf Hf Hf Hf O O O O O Hf Hf O U O O U O O O O O U O U O Be O Be U O O O O U O O O O O", "tags": "1110101010101110100110010101011000111110100101100001110011010011010000012111122211122211212122121112111211122212212212112221211112122121212122221111111111111111111111111111", "positions_angstrom": [[6.086, 8.258, 17.417], [7.048, 9.374, 16.872], [9.505, 3.76, 14.876], [4.388, 4.452, 6.199], [10.301, 6.134, 16.446], [7.135, 4.186, 6.132], [6.798, 7.25, 18.462], [8.097, 5.47, 6.508], [3.553, 2.949, 14.109], [2.338, 1.19, 5.943], [6.268, 1.327, 9.926], [5.652, 2.505, 7.576], [8.214, 7.706, 10.454], [6.998, 8.614, 9.883], [5.126, 8.068, 14.695], [0.326, 8.301, 8.568], [0.648, 1.969, 13.61], [5.387, 7.601, 8.177], [7.51, 8.94, 7.11], [10.097, 6.429, 12.675], [4.703, 9.003, 17.953], [2.685, 3.723, 7.911], [7.8, 0.941, 7.701], [3.831, 3.294, 12.55], [9.202, 10.196, 5.555], [6.147, 1.485, 11.535], [0.176, 9.542, 5.886], [4.387, 6.381, 12.13], [9.549, 5.746, 5.807], [7.047, 6.413, 19.849], [1.788, 0.277, 11.506], [5.148, 8.707, 5.915], [6.307, 1.23, 8.348], [0.181, 9.492, 7.5], [5.479, 8.052, 9.758], [7.352, 5.41, 15.568], [1.658, 8.754, 9.35], [4.465, 4.762, 12.254], [7.415, 4.981, 9.221], [5.132, 10.328, 6.171], [0.985, 8.046, 14.879], [1.743, 5.409, 5.971], [5.978, 4.854, 8.413], [5.153, 6.809, 10.763], [0.517, 6.892, 7.778], [2.897, 6.992, 12.12], [1.145, 1.741, 17.34], [0.481, 6.482, 6.204], [0.49, 7.967, 5.418], [2.345, 2.781, 5.486], [3.814, 0.568, 5.626], [6.758, 4.286, 17.912], [4.487, 9.221, 10.24], [7.715, 6.165, 10.265], [2.765, 4.144, 6.341], [6.256, 7.944, 6.846], [7.813, 3.573, 9.87], [2.513, 9.42, 19.047], [8.501, 5.274, 8.083], [9.648, 10.114, 12.778], [6.557, 0.323, 5.508], [7.849, 10.387, 6.439], [0.463, 7.587, 16.364], [8.345, 0.661, 15.036], [1.267, 0.123, 5.314], [8.1, 7.949, 12.068], [5.297, 0.058, 7.797], [2.272, 2.344, 8.657], [1.971, 1.234, 7.527], [5.749, 4.013, 7.022], [7.004, 6.656, 6.228], [8.51, 2.858, 11.13], [10.038, 2.22, 24.251], [7.292, 2.48, 12.127], [2.052, 0.497, 16.815], [3.016, 2.293, 20.046], [7.779, 0.726, 21.133], [3.641, 3.969, 24.678], [2.198, 7.468, 23.156], [4.789, 5.717, 24.244], [4.328, 9.548, 20.03], [9.269, 1.44, 10.809], [7.665, 4.89, 12.888], [10.037, 5.72, 24.26], [6.038, 5.718, 22.659], [6.08, 0.467, 24.625], [9.563, 2.105, 20.907], [6.363, 3.106, 15.514], [8.889, 7.471, 24.686], [2.318, 3.282, 11.932], [8.892, 0.476, 24.686], [8.502, 10.454, 18.828], [8.89, 3.968, 24.681], [4.787, 9.215, 24.25], [1.114, 9.193, 20.487], [0.788, 9.213, 22.674], [7.378, 1.676, 17.377], [10.472, 5.907, 20.564], [9.812, 3.629, 11.735], [0.832, 3.971, 24.624], [3.854, 3.787, 18.894], [2.612, 4.002, 21.048], [9.92, 8.041, 20.153], [3.316, 9.216, 22.862], [1.705, 7.292, 21.018], [0.952, 2.497, 9.562], [1.7, 3.342, 14.606], [8.568, 2.221, 22.862], [0.832, 0.47, 24.624], [7.454, 7.47, 23.152], [0.808, 5.466, 18.917], [3.64, 7.468, 24.676], [10.039, 9.219, 24.261], [2.848, 10.176, 9.991], [8.567, 9.222, 22.875], [3.312, 5.718, 22.861], [8.368, 9.34, 20.462], [0.795, 2.219, 22.668], [10.117, 3.952, 21.013], [4.203, 7.574, 20.419], [0.786, 5.723, 22.672], [3.319, 2.217, 22.867], [6.081, 3.975, 24.624], [6.808, 1.189, 19.275], [3.641, 0.466, 24.68], [2.898, 9.225, 16.934], [1.386, 1.982, 18.961], [4.741, 1.213, 19.585], [10.224, 0.158, 20.728], [7.455, 0.471, 23.158], [5.657, 7.352, 16.101], [8.566, 5.721, 22.871], [6.08, 7.464, 24.62], [8.805, 10.286, 16.84], [7.452, 3.971, 23.152], [1.344, 6.872, 13.348], [4.787, 2.218, 24.257], [6.337, 9.701, 19.819], [6.041, 2.224, 22.674], [7.422, 7.521, 21.0], [0.831, 7.47, 24.634], [6.041, 9.214, 22.667], [2.203, 3.968, 23.152], [2.204, 0.467, 23.153], [9.586, 8.088, 9.649], [3.689, 5.66, 19.798], [3.808, 8.846, 15.146], [1.832, 7.651, 17.236], [8.399, 6.164, 13.884], [4.187, 5.135, 15.462], [8.42, 5.534, 19.703], [1.578, 3.084, 16.549], [3.374, 1.546, 9.512], [4.719, 2.104, 11.918], [8.304, 2.913, 16.022], [9.3, 4.019, 17.686], [0.657, 2.012, 11.589], [5.126, 6.991, 13.485], [10.411, 5.148, 17.621], [1.635, 5.222, 14.222], [8.233, 4.147, 18.843], [5.502, 4.811, 16.603], [6.324, 9.098, 14.252], [10.049, 8.814, 16.926], [4.197, 6.178, 18.034], [8.701, 7.855, 14.674], [8.001, 9.737, 13.393], [8.013, 2.807, 19.779], [2.612, 0.345, 21.05], [5.779, 5.451, 20.113], [10.083, 1.444, 16.986], [6.478, 0.064, 12.184]]}, "structure_after_r2SCAN": {"cell_angstrom": [10.5, 10.5, 30.0], "elements": "Si O O O O O O Si O Si O O Si O Si Si O O O O O O O Si O Si Si Si O Si O O Si O Si O O O Si Si O O O O O O Si Si O O O O O O Si Si O O O O O Si Si O O O O Si O Si O Si Hf O O Hf O O Hf Hf Hf O O Hf O O Hf O O O O O O Hf Hf O O Hf O O O O O O O O Hf O O Hf O O Hf Hf O O Hf O O O O O O Hf O Hf O O O Hf O O O Hf Hf Hf Hf O O O O O Hf Hf O U O O U O O O O O U O U O Be O Be U O O O O U O O O O O", "tags": "1110101010101110100110010101011000111110100101100001110011010011010000012111122211122211212122121112111211122212212212112221211112122121212122221111111111111111111111111111", "positions_angstrom": [[6.415, 8.259, 17.518], [7.33, 9.421, 17.01], [9.905, 3.555, 15.037], [4.388, 4.452, 6.199], [10.409, 6.177, 16.621], [7.135, 4.186, 6.132], [7.111, 7.247, 18.582], [8.097, 5.47, 6.508], [3.62, 2.954, 14.136], [2.338, 1.19, 5.943], [6.311, 1.326, 9.93], [5.652, 2.505, 7.576], [8.209, 7.787, 10.426], [6.983, 8.678, 9.872], [5.346, 8.027, 14.829], [0.326, 8.301, 8.568], [0.843, 1.841, 13.584], [5.387, 7.601, 8.177], [7.51, 8.94, 7.11], [10.099, 6.296, 12.78], [5.025, 8.967, 18.084], [2.685, 3.723, 7.911], [7.8, 0.941, 7.701], [3.879, 3.332, 12.589], [9.202, 10.196, 5.555], [6.156, 1.461, 11.532], [0.176, 9.542, 5.886], [4.553, 6.41, 12.254], [9.549, 5.746, 5.807], [7.372, 6.429, 19.976], [1.834, 0.255, 11.444], [5.148, 8.707, 5.915], [6.307, 1.23, 8.348], [0.181, 9.492, 7.5], [5.484, 8.057, 9.761], [7.671, 5.075, 15.595], [1.667, 8.721, 9.348], [4.571, 4.794, 12.361], [7.414, 5.018, 9.231], [5.132, 10.328, 6.171], [1.007, 7.939, 14.854], [1.743, 5.409, 5.971], [5.978, 4.854, 8.413], [5.226, 6.848, 10.841], [0.517, 6.892, 7.778], [3.092, 7.054, 12.382], [1.51, 1.7, 17.438], [0.481, 6.482, 6.204], [0.49, 7.967, 5.418], [2.345, 2.781, 5.486], [3.814, 0.568, 5.626], [7.021, 4.307, 18.081], [4.466, 9.209, 10.214], [7.72, 6.247, 10.229], [2.765, 4.144, 6.341], [6.256, 7.944, 6.846], [7.803, 3.665, 9.995], [2.836, 9.34, 19.189], [8.501, 5.274, 8.083], [9.58, 10.31, 12.732], [6.557, 0.323, 5.508], [7.849, 10.387, 6.439], [0.573, 7.606, 16.394], [8.493, 0.729, 15.072], [1.267, 0.123, 5.314], [8.148, 8.038, 12.053], [5.297, 0.058, 7.797], [2.272, 2.344, 8.657], [1.971, 1.234, 7.527], [5.749, 4.013, 7.022], [7.004, 6.656, 6.228], [8.549, 2.852, 11.164], [10.46, 2.228, 24.386], [7.373, 2.35, 12.17], [2.419, 0.444, 16.94], [3.42, 2.306, 20.129], [8.165, 0.727, 21.266], [4.062, 3.977, 24.812], [2.619, 7.476, 23.291], [5.21, 5.725, 24.378], [4.681, 9.588, 20.129], [9.34, 1.503, 10.701], [7.608, 4.93, 12.79], [10.458, 5.727, 24.394], [6.46, 5.726, 22.794], [6.502, 0.475, 24.76], [9.922, 2.102, 21.033], [6.292, 3.071, 15.919], [9.31, 7.478, 24.821], [2.372, 3.347, 11.941], [9.313, 0.484, 24.82], [8.847, 10.444, 18.947], [9.311, 3.976, 24.816], [5.209, 9.223, 24.384], [1.456, 9.172, 20.633], [1.209, 9.221, 22.809], [7.735, 1.708, 17.522], [10.774, 5.894, 20.704], [9.823, 3.562, 11.901], [1.253, 3.979, 24.759], [4.212, 3.902, 18.968], [3.048, 4.034, 21.163], [10.281, 8.045, 20.311], [3.737, 9.224, 22.997], [2.103, 7.241, 21.113], [0.976, 2.531, 9.587], [1.758, 3.28, 14.696], [8.989, 2.228, 22.997], [1.253, 0.477, 24.759], [7.875, 7.478, 23.287], [1.037, 5.463, 19.039], [4.061, 7.475, 24.811], [10.46, 9.227, 24.396], [2.858, 10.181, 9.898], [8.988, 9.23, 23.01], [3.734, 5.726, 22.995], [8.708, 9.349, 20.572], [1.216, 2.226, 22.803], [10.481, 3.946, 21.168], [4.596, 7.625, 20.626], [1.208, 5.73, 22.807], [3.74, 2.224, 23.002], [6.503, 3.982, 24.759], [7.188, 1.195, 19.38], [4.062, 0.474, 24.815], [3.173, 9.151, 17.104], [1.825, 1.98, 19.049], [5.108, 1.252, 19.633], [10.631, 0.178, 20.852], [7.876, 0.478, 23.292], [6.018, 7.311, 16.194], [8.987, 5.729, 23.006], [6.502, 7.472, 24.755], [9.054, 10.432, 16.908], [7.873, 3.979, 23.287], [1.401, 6.752, 13.396], [5.208, 2.226, 24.391], [6.678, 9.726, 19.974], [6.462, 2.232, 22.808], [7.781, 7.526, 21.12], [1.252, 7.478, 24.769], [6.463, 9.222, 22.802], [2.624, 3.975, 23.286], [2.625, 0.474, 23.288], [9.584, 8.144, 9.638], [3.99, 5.749, 20.022], [3.955, 8.616, 15.306], [1.948, 7.699, 17.258], [8.26, 6.295, 13.7], [4.317, 5.114, 15.746], [8.726, 5.523, 19.846], [1.939, 3.026, 16.626], [3.401, 1.57, 9.496], [4.775, 2.171, 11.908], [8.415, 3.151, 16.099], [9.538, 4.009, 17.796], [0.723, 1.999, 11.603], [5.478, 6.965, 13.574], [10.614, 5.183, 17.75], [1.776, 5.173, 14.338], [8.528, 4.136, 18.995], [5.614, 4.763, 16.89], [6.355, 9.247, 14.426], [10.185, 8.878, 16.86], [4.385, 6.335, 18.255], [8.634, 7.881, 14.612], [7.993, 9.892, 13.459], [8.356, 2.816, 19.939], [3.06, 0.371, 21.154], [6.082, 5.487, 20.264], [10.457, 1.4, 17.138], [6.423, 0.023, 12.196]]}, "run_times": ["melt and quench of 2 cells with the learned potential PET-MAD, 64 runs (172 atoms): 2,895 to 4,950 s each on 4 vCPUs (AMD EPYC, Intel Xeon).", "r²SCAN relaxation, 128 runs (172 atoms): 465 to 4,455 s each on 16 vCPUs (AMD EPYC, Intel Xeon).", "HSE06 single point, 4 runs (172 atoms): 569 to 924 s each on 16 vCPUs (AMD EPYC)."]}